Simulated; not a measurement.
{"material": "amorphous La₀.₇Nd₀.₃O₁.₅ on GaN", "family": "amorphous insulators on GaN and silicon carbide", "design": {"channel": "GaN", "host": "La", "guest": "Nd", "share": 0.3, "nitrogen": 0}, "what": "one cell of amorphous La₀.₇Nd₀.₃O₁.₅", "formula": "La25Nd11O54", "method": "Quenched from the melt with the learned potential PET-MAD, which also gave the vibrations, and relaxed with its cell in r²SCAN (our DFT code). The gap with vibrations is from one snapshot, so its difference from the gap at rest is noisy. A gap is at Γ. It passes over one filled level for every 20 anions, and up to as many empty ones that are spread over fewer than ten atoms. The optical permittivity is from r²SCAN in VASP.", "check_against_measurements": {"summary": "Barriers for holes were compared with 18 photoemission values from three groups, mostly of simple oxides on GaN. A change of insulator within one group's values was 0.63 eV off, against 1.03 eV for predicting no change, but among the metal oxides alone it was hardly better than predicting no change. Barriers for electrons failed the same check (1.6 eV off, no better than no change), and oxynitrides, the interface's own dipole and the other properties are unchecked.", "properties": {"barrier for holes": {"bar": "missed, with an error in a change of 0.63 eV, where 0.5 was allowed and predicting no change gives 1.03", "least_change_taken_as_resolved": "0.65 eV"}}, "failed": {"barrier for electrons": "an error in a change of 1.63 eV, against a bar of 0.50 and 1.60 for predicting no change"}}, "known_limit": "Against 12 measured cases on GaN and SiC, ten of this method's conduction edges were within about 0.8 eV, as often high as low. MgO's was about 3 eV too low, and that of an oxide of Al and Ti 1.5 eV too high. So a change in the barrier for electrons between insulators was no better than predicting none. Where our DFT code holds a lanthanide's 4f shell in the core, it uses pslibrary's PAW files with an added f projector. That projector was set by agreement with VASP, so a repeat in VASP isn't wholly independent.", "caveats": ["The learned potential treated Nd as La. DFT has Nd with its 4f shell in the core, so the edges leave out any 4f levels.", "By our own rule, a cell is partly crystallised if its cations' strongest Bragg peak is over half a perfect crystal's. Glassy ones have 0.15 to 0.4 of it, and some lie between.", "The hybrid's gaps of these glasses can miss those of real films by about 2 eV either way. Silica's is 9.9 eV against a measured 8.9 (Afanas'ev and Stesmans, 2000), and MgO's barriers on GaN are 2.3 eV for holes and 0.1 for electrons, against a measured 1.2 and 2.8 (Supardan and colleagues, 2019)."], "quench_ps": 13.8, "partly_crystallised": true, "density_g_cm3": 6.538, "optical_permittivity_zz": 4.352, "gap_ev": {"r2scan": 3.762, "hse06": 4.79, "dielectric_dependent_pbe0": 5.355, "dielectric_dependent_pbe0_with_vibrations": 5.094}, "cations": {"La": {"anions_around": 6.28, "median_bond_angstrom": 2.468}, "Nd": {"anions_around": 6.182, "median_bond_angstrom": 2.401}}, "largest_force_left_ev_angstrom": 0.102, "structure_from_learned_potential": {"lattice_angstrom": [[11.422, 0.0, 0.0], [0.0, 11.422, 0.0], [0.0, 0.0, 11.422]], "sites_fractional": [["O", 0.8787, 0.5252, 0.8103], ["La", 0.7423, 0.6757, 0.3543], ["O", 0.6897, 0.7044, 0.8522], ["O", 0.4622, 0.3089, 0.0746], ["La", 0.8451, 0.9315, 0.5227], ["Nd", 0.624, 0.43, 0.1468], ["O", 0.3311, 0.8501, 0.3707], ["O", 0.0171, 0.5715, 0.0396], ["La", 0.373, 0.9347, 0.8087], ["Nd", 0.2919, 0.6331, 0.6905], ["La", 0.5274, 0.1281, 0.9956], ["La", 0.1504, 0.8451, 0.471], ["O", 0.7049, 0.8804, 0.3245], ["O", 0.9668, 0.0022, 0.9338], ["Nd", 0.2884, 0.3681, 0.1817], ["La", 0.1795, 0.4167, 0.5093], ["O", 0.8832, 0.8053, 0.7059], ["La", 0.7644, 0.9043, 0.8442], ["O", 0.2916, 0.1905, 0.2855], ["O", 0.5821, 0.4907, 0.951], ["O", 0.4658, 0.4443, 0.2941], ["O", 0.6574, 0.8874, 0.6171], ["La", 0.4893, 0.2046, 0.334], ["O", 0.1331, 0.0426, 0.1494], ["O", 0.9215, 0.747, 0.4388], ["La", 0.6274, 0.8696, 0.1347], ["La", 0.9884, 0.1725, 0.6523], ["O", 0.6941, 0.3243, 0.6092], ["O", 0.1601, 0.3399, 0.022], ["Nd", 0.0508, 0.6186, 0.3039], ["O", 0.502, 0.0244, 0.2186], ["La", 0.0732, 0.4455, 0.8457], ["La", 0.8288, 0.3736, 0.4567], ["O", 0.1241, 0.6312, 0.4953], ["La", 0.3111, 0.9487, 0.1731], ["O", 0.4358, 0.0154, 0.6178], ["O", 0.6857, 0.2988, 0.3035], ["La", 0.8191, 0.6194, 0.9916], ["O", 0.868, 0.5172, 0.2839], ["O", 0.1479, 0.2117, 0.5222], ["O", 0.3396, 0.0534, 0.9962], ["O", 0.8952, 0.1841, 0.4572], ["Nd", 0.9445, 0.623, 0.627], ["La", 0.7719, 0.1053, 0.2904], ["O", 0.4479, 0.7469, 0.7621], ["O", 0.3507, 0.5426, 0.5078], ["O", 0.7224, 0.0574, 0.0862], ["O", 0.5621, 0.9221, 0.9268], ["O", 0.651, 0.6452, 0.1541], ["Nd", 0.7112, 0.4152, 0.7972], ["O", 0.6732, 0.222, 0.8621], ["La", 0.15, 0.1323, 0.9624], ["La", 0.0811, 0.1552, 0.3304], ["O", 0.0357, 0.9705, 0.5808], ["O", 0.7488, 0.5641, 0.5394], ["O", 0.8024, 0.3926, 0.0274], ["O", 0.094, 0.3772, 0.3151], ["O", 0.4394, 0.1893, 0.8045], ["O", 0.1023, 0.6434, 0.7714], ["La", 0.9721, 0.3888, 0.1422], ["La", 0.1978, 0.6787, 0.0325], ["O", 0.9309, 0.1939, 0.1638], ["O", 0.6285, 0.0896, 0.4497], ["Nd", 0.0738, 0.8773, 0.7774], ["La", 0.6204, 0.1389, 0.6553], ["La", 0.5297, 0.4501, 0.5161], ["La", 0.309, 0.173, 0.6422], ["O", 0.9898, 0.4121, 0.5935], ["La", 0.3966, 0.6494, 0.3128], ["O", 0.215, 0.8476, 0.927], ["O", 0.9922, 0.2566, 0.844], ["O", 0.2366, 0.5666, 0.2156], ["Nd", 0.8422, 0.1777, 0.9647], ["O", 0.4469, 0.2695, 0.5223], ["O", 0.8141, 0.8166, 0.0383], ["Nd", 0.5044, 0.6786, 0.9501], ["O", 0.8141, 0.0636, 0.7036], ["O", 0.4089, 0.7628, 0.1232], ["O", 0.2444, 0.3946, 0.7212], ["O", 0.5545, 0.698, 0.4474], ["La", 0.519, 0.9136, 0.4562], ["O", 0.5233, 0.4986, 0.7138], ["La", 0.413, 0.3895, 0.8627], ["O", 0.2337, 0.8271, 0.65], ["O", 0.1815, 0.0669, 0.7714], ["Nd", 0.9714, 0.9197, 0.136], ["O", 0.9472, 0.9902, 0.3244], ["O", 0.1111, 0.7856, 0.2037], ["Nd", 0.6237, 0.6964, 0.6599], ["O", 0.327, 0.5701, 0.9117]]}, "structure_after_r2scan": {"lattice_angstrom": [[11.457, 0.271, -0.163], [0.271, 12.379, -0.114], [-0.163, -0.114, 10.616]], "sites_fractional": [["O", 0.8967, 0.5033, 0.8424], ["La", 0.696, 0.6519, 0.3466], ["O", 0.7504, 0.6886, 0.8043], ["O", 0.4787, 0.29, 0.1181], ["La", 0.8354, 0.8939, 0.4869], ["Nd", 0.6382, 0.4103, 0.1498], ["O", 0.3398, 0.8744, 0.3724], ["O", 0.0058, 0.5886, 0.0967], ["La", 0.3905, 0.9015, 0.8035], ["Nd", 0.2656, 0.6353, 0.6734], ["La", 0.507, 0.137, 0.983], ["La", 0.1606, 0.857, 0.4554], ["O", 0.6753, 0.8407, 0.3467], ["O", 0.9932, 0.0237, 0.9362], ["Nd", 0.2978, 0.3972, 0.1369], ["La", 0.204, 0.4126, 0.4768], ["O", 0.9155, 0.8227, 0.6997], ["La", 0.7539, 0.8876, 0.8189], ["O", 0.2858, 0.2801, 0.3081], ["O", 0.6043, 0.5047, 0.9604], ["O", 0.5318, 0.5277, 0.2843], ["O", 0.6587, 0.8516, 0.6287], ["La", 0.4775, 0.1913, 0.3204], ["O", 0.1583, 0.0404, 0.184], ["O", 0.8944, 0.711, 0.4435], ["La", 0.6755, 0.8978, 0.1419], ["La", 0.9865, 0.1479, 0.635], ["O", 0.7588, 0.3098, 0.6204], ["O", 0.1418, 0.3415, 0.026], ["Nd", 0.0369, 0.6211, 0.3155], ["O", 0.4902, 0.0293, 0.2038], ["La", 0.0828, 0.424, 0.8083], ["La", 0.8639, 0.3953, 0.4576], ["O", 0.1744, 0.6678, 0.4773], ["La", 0.3216, 0.9229, 0.1499], ["O", 0.4604, 0.0296, 0.6656], ["O", 0.6507, 0.2971, 0.3314], ["La", 0.8234, 0.6399, 0.0037], ["O", 0.8085, 0.493, 0.2513], ["O", 0.1531, 0.2297, 0.5376], ["O", 0.343, 0.0276, 0.965], ["O", 0.9173, 0.2014, 0.4273], ["Nd", 0.9141, 0.636, 0.6666], ["La", 0.7841, 0.1392, 0.2788], ["O", 0.4292, 0.702, 0.7871], ["O", 0.3688, 0.5194, 0.4995], ["O", 0.7069, 0.078, 0.0562], ["O", 0.5599, 0.8666, 0.9411], ["O", 0.6661, 0.7005, 0.1274], ["Nd", 0.7286, 0.4085, 0.8083], ["O", 0.6054, 0.2477, 0.8377], ["La", 0.159, 0.1448, 0.9578], ["La", 0.097, 0.1902, 0.3133], ["O", 0.0201, 0.9749, 0.5424], ["O", 0.7371, 0.5508, 0.546], ["O", 0.7854, 0.3395, 0.0128], ["O", 0.0381, 0.3883, 0.3223], ["O", 0.337, 0.2395, 0.869], ["O", 0.1055, 0.6317, 0.7988], ["La", 0.9571, 0.3925, 0.1138], ["La", 0.1815, 0.665, 0.03], ["O", 0.9479, 0.1958, 0.1453], ["O", 0.6523, 0.0669, 0.4369], ["Nd", 0.0779, 0.8995, 0.7842], ["La", 0.6429, 0.1593, 0.6348], ["La", 0.5483, 0.4284, 0.4913], ["La", 0.3149, 0.1748, 0.6644], ["O", 0.0143, 0.473, 0.5825], ["La", 0.3663, 0.6538, 0.3391], ["O", 0.1691, 0.8459, 0.9747], ["O", 0.9953, 0.2504, 0.8275], ["O", 0.2231, 0.5409, 0.2466], ["Nd", 0.8424, 0.1614, 0.9391], ["O", 0.465, 0.2584, 0.5376], ["O", 0.8473, 0.8278, 0.0181], ["Nd", 0.5033, 0.668, 0.995], ["O", 0.8058, 0.0673, 0.7349], ["O", 0.3644, 0.7336, 0.1278], ["O", 0.2591, 0.4321, 0.7039], ["O", 0.5234, 0.7109, 0.4718], ["La", 0.5241, 0.9103, 0.4686], ["O", 0.556, 0.4795, 0.7016], ["La", 0.4309, 0.4057, 0.8395], ["O", 0.2376, 0.8301, 0.6675], ["O", 0.1695, 0.0689, 0.7516], ["Nd", 0.0037, 0.9207, 0.1212], ["O", 0.8655, 0.9641, 0.2719], ["O", 0.1042, 0.7813, 0.2408], ["Nd", 0.5964, 0.6658, 0.6669], ["O", 0.3377, 0.5287, 0.9792]]}, "run_times": ["r²SCAN and HSE06 on the channel's crystal in our DFT code (4 atoms): 11 s on 16 vCPUs (Intel Xeon).", "melt, quench and vibrations of the glass with PET-MAD, 6 runs (90 atoms): 1,825 to 2,388 s each on 4 vCPUs (AMD EPYC).", "r²SCAN relaxation of the glass in our DFT code, 6 runs (90 atoms): 134 to 750 s each on 16 vCPUs (AMD EPYC, Intel Xeon).", "levels of the glass in our DFT code, once with HSE06 and twice with dielectric-dependent PBE0, 6 runs (90 atoms): 271 to 945 s each on 16 vCPUs (AMD EPYC, Intel Xeon).", "melt and quench of the insulator on the channel with PET-MAD, 10 runs (277 atoms): 642 to 1,619 s each on 16 vCPUs (AMD EPYC, Intel Xeon).", "r²SCAN relaxation of the stack in our DFT code, 10 runs (367 atoms): 514 to 1,457 s each on 16 vCPUs (Intel Xeon)."]}